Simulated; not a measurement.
{"title": "Hydrogen transfer between ligands, on α-cristobalite SiO₂(101) with 4.9 single silanols per nm²: first AlEt₃ monomer binds at O–H and loses Et as C₂H₆; and in this step one grafted Et takes a hydrogen from another and leaves as C₂H₆", "sort": "hydrogen transfer between ligands", "process": "Steps of this sort occur in a precursor's thermal decomposition, as in chemical vapour deposition. These molecules and this surface are one of many combinations that were calculated for comparison, and need not be a working process.", "equation": "O–AlEt₂* → O–Al(CH₂CH₂)* + C₂H₆", "notation": "A star marks what is bound to the surface. The atoms before a grafted atom count the surface's hydrogens that its ligands have taken, and it may be bonded to more. Et is ethyl.", "surface": "α-cristobalite SiO₂(101) with 4.9 single silanols per nm², carrying the product of O–H* + AlEt₃ → O–AlEt₂* + C₂H₆. Its Al atom is bonded to one O and one OH of the face's own", "molecules": ["AlEt₃, triethylaluminium", "C₂H₆, ethane"], "series": [{"series": "on α-cristobalite SiO₂(101) with 4.9 single silanols per nm²: first MEt₃ binds at O–H and loses Et as C₂H₆; and in this step one grafted Et takes a hydrogen from another and leaves as C₂H₆", "what_changes": "the central atom M", "here": "Al"}, {"series": "on α-cristobalite SiO₂(101) with 4.9 single silanols per nm²: first AlL₃ binds at O–H and loses L as HL; and in this step one grafted L takes a hydrogen from another and leaves as HL", "what_changes": "the ligand L", "here": "Et"}], "method": {"slab": "The slab was cut from the bulk crystal, with two sheets of tetrahedra. Its lowest layers are held at the bulk's places, and their cut bonds are capped with H. Its top was annealed with the learned potential PET-MAD-S 1.6, and r²SCAN+rVV10 then chose among several forms. The cell has r²SCAN+rVV10's own lattice constants. For this record DFT relaxed all but the 40 held atoms of the slab's 126 (AlSi₃₂C₄H₂₅O₆₄), in a periodic cell of 12.86 by 12.86 Å at 99° (1.63 nm²) that is 25 Å high.", "dft": "Plane-wave PAW DFT in our DFT code, with a cutoff of 540 eV (around which the plane waves fade out), the Γ point alone, Gaussian smearing of 0.01 eV and a dipole correction. Each gas is one molecule in a box, at the same cutoff. Structures were converged on r²SCAN+rVV10's own forces, to 0.03 eV/Å unless a doubt says otherwise, by our optimiser, in which a learned potential only chooses the next point. Each energy is then a single point with a search for lower electronic states, magnetic ones included. The values in HSE06-D3(BJ), rev-vdW-DF2, RPBE and ωB97M-V are such single points on r²SCAN+rVV10's structures, and not those methods' own minima or saddles. RPBE has no dispersion term, so can put a state that dispersion binds, as it does a large adsorbed molecule, far too high.", "search": "Paths were searched with the potential PET-MAD (PET-MAD-S 1.6, learned from r²SCAN without spin), with D3(BJ) added. From 2 choices of reacting atoms it relaxed 214 poses with the bonds half made, tried to climb from 26 of them to saddles, and drove the bonds from 20 other starts, and found 46 paths, repeats included. A second learned potential made 144 further searches for saddles. 6 of the lowest paths were then tried in DFT. The record gives one that runs downhill from the gas if there is one, and otherwise the lowest, preferring those without side reactions. Each saddle has a negative curvature in DFT, and was followed down on both sides. A lower path, or another reaction altogether, may exist.", "zero_point_terms": "They are harmonic, from the vibrations of 18 atoms at and around the reacting bonds, with all the others held. Each is for r²SCAN+rVV10's own states, and needn't suit a method whose value is between others.", "warnings": "The optimiser's points go through the program's interface for dynamics, which can warn of a trajectory's energy whenever the search jumps to an unrelated structure. A real change of electronic state at a given structure shows against its single point, and is then listed as a doubt."}, "known_errors": ["This sort of step hasn't been checked against measurements. Where 17 of our saddles' energies from the gas were set against experiments, mostly for small molecules on silicon and metals, r²SCAN+rVV10 was off by 0.38 eV on average (70% of their mean size), and too low in 16. On the same structures the error was 0.30 eV (55%) in rev-vdW-DF2, 0.28 eV (51%) in RPBE.", "In 97 random steps of this kind, searched with one potential, a second search with twice the tries found a path more than 0.1 eV lower, or one with no barrier, in 16, where barriers averaged 0.9 eV. Three slower ones hadn't ended, and neither search can find a mechanism that wasn't among its routes.", "On our structures, mostly of non-metals, VASP's single points repeated 133 of r²SCAN+rVV10's barriers to 0.008 eV on average (1% of their mean size), and 159 reaction energies to 0.012 eV (1%). A finer k-mesh moved such values by under 0.01 eV on average (under 1%), and by 0.17 eV at most.", "Energies are electronic ones, extrapolated to no smearing, with no zero-point, thermal or entropy terms and no spin–orbit coupling. They hold for this slab and coverage, and the slab's size wasn't varied for this case."], "reacting_bonds": {"site_and_mechanism": "from a CH₃ bonded to one C", "bonds_to_form": ["H117–C121", "Al112–C113"], "bonds_to_break": ["C113–H117", "Al112–C121"]}, "outcome": "One saddle was found on the path.", "values": [{"quantity": "barrier", "definition": "The energy of the saddle less that of the surface before the step. The path itself starts 0.04 eV above the latter, and no barrier between those two was calculated.", "eV": {"r²SCAN+rVV10": 2.96, "HSE06-D3(BJ)": 3.05, "rev-vdW-DF2": 2.94, "RPBE": 2.99, "ωB97M-V": 3.26}, "agreement": "The slab's 4 methods with dispersion span 0.32 eV, or 11% of r²SCAN+rVV10's value.", "zero_point_term_to_add_eV": {"r²SCAN+rVV10": -0.15}}, {"quantity": "reverse barrier", "definition": "The energy of the saddle less that of the path's end.", "eV": {"r²SCAN+rVV10": 1.38, "HSE06-D3(BJ)": 1.47, "rev-vdW-DF2": 1.41, "RPBE": 1.58, "ωB97M-V": 1.61}, "agreement": "The slab's 4 methods with dispersion span 0.23 eV, or 17% of r²SCAN+rVV10's value.", "zero_point_term_to_add_eV": {"r²SCAN+rVV10": -0.1}}, {"quantity": "reaction energy", "definition": "The energy of the products apart less that of the surface before the step. It's negative where the step releases energy. The surface after was relaxed from this path's end, and may not be in its lowest form.", "eV": {"r²SCAN+rVV10": 1.85, "HSE06-D3(BJ)": 1.88, "rev-vdW-DF2": 1.77, "RPBE": 1.27, "ωB97M-V": 1.93}, "agreement": "The slab's 4 methods with dispersion agree on the sign, and span 0.16 eV, or 9% of r²SCAN+rVV10's value. RPBE, without dispersion, has the same sign as r²SCAN+rVV10.", "zero_point_term_to_add_eV": {"r²SCAN+rVV10": -0.08}}, {"quantity": "reaction energy before anything leaves", "definition": "The energy of the path's end less that of the surface before the step.", "eV": {"r²SCAN+rVV10": 1.58, "HSE06-D3(BJ)": 1.58, "rev-vdW-DF2": 1.54, "RPBE": 1.41, "ωB97M-V": 1.64}, "agreement": "The slab's 4 methods with dispersion agree on the sign, and span 0.10 eV, or 6% of r²SCAN+rVV10's value. RPBE, without dispersion, has the same sign as r²SCAN+rVV10.", "zero_point_term_to_add_eV": {"r²SCAN+rVV10": -0.05}}, {"quantity": "desorption energy of what leaves", "definition": "The energy of the products apart less that of the path's end. It includes the surface's relaxation afterwards, and no barrier to it was searched for.", "eV": {"r²SCAN+rVV10": 0.27, "HSE06-D3(BJ)": 0.3, "rev-vdW-DF2": 0.23, "RPBE": -0.14, "ωB97M-V": 0.28}, "agreement": "The slab's 4 methods with dispersion agree on the sign, and span 0.07 eV, or 26% of r²SCAN+rVV10's value. RPBE, without dispersion, has the opposite sign to r²SCAN+rVV10.", "zero_point_term_to_add_eV": {"r²SCAN+rVV10": -0.03}}], "rate_constants": {"about": "log₁₀ of rates in s⁻¹ over one saddle at one site, by harmonic transition-state theory. Each takes its method's energies, and r²SCAN+rVV10's quantum vibrations of the atoms that the zero-point terms cover, with those under 50 cm⁻¹ raised to that. The spread is that of the methods with dispersion. It isn't the whole error, since tunnelling, other paths, anharmonic motion and the other atoms' entropy are left out. None is given where a barrier is too low for the theory, or from a molecule that the method binds by under 3kT. They haven't been checked against measurements, and aren't rates of growth or etching.", "tables": [{"of": "From the surface before the step over the saddle.", "rates": [{"celsius": 100, "log10_per_second": {"r²SCAN+rVV10": -25.3, "HSE06-D3(BJ)": -26.5, "rev-vdW-DF2": -25.1, "RPBE": -25.6, "ωB97M-V": -29.3}, "spread_in_decades": 4.2}, {"celsius": 200, "log10_per_second": {"r²SCAN+rVV10": -17.2, "HSE06-D3(BJ)": -18.1, "rev-vdW-DF2": -17.0, "RPBE": -17.5, "ωB97M-V": -20.4}, "spread_in_decades": 3.4}, {"celsius": 300, "log10_per_second": {"r²SCAN+rVV10": -11.9, "HSE06-D3(BJ)": -12.7, "rev-vdW-DF2": -11.8, "RPBE": -12.1, "ωB97M-V": -14.5}, "spread_in_decades": 2.7}, {"celsius": 400, "log10_per_second": {"r²SCAN+rVV10": -8.2, "HSE06-D3(BJ)": -8.8, "rev-vdW-DF2": -8.1, "RPBE": -8.4, "ωB97M-V": -10.4}, "spread_in_decades": 2.3}]}, {"of": "Backwards from the path's end over the saddle. The molecule can desorb instead, so this doesn't rank gases by how readily they react.", "rates": [{"celsius": 100, "log10_per_second": {"r²SCAN+rVV10": -5.7, "HSE06-D3(BJ)": -6.9, "rev-vdW-DF2": -6.1, "RPBE": null, "ωB97M-V": -8.8}, "spread_in_decades": 3.1}, {"celsius": 200, "log10_per_second": {"r²SCAN+rVV10": -2.1, "HSE06-D3(BJ)": -3.0, "rev-vdW-DF2": -2.4, "RPBE": null, "ωB97M-V": -4.5}, "spread_in_decades": 2.4}, {"celsius": 300, "log10_per_second": {"r²SCAN+rVV10": 0.3, "HSE06-D3(BJ)": -0.5, "rev-vdW-DF2": 0.0, "RPBE": null, "ωB97M-V": -1.8}, "spread_in_decades": 2.1}, {"celsius": 400, "log10_per_second": {"r²SCAN+rVV10": 1.9, "HSE06-D3(BJ)": 1.3, "rev-vdW-DF2": 1.7, "RPBE": null, "ωB97M-V": 0.2}, "spread_in_decades": 1.7}]}]}, "notes": ["A separate search over sites and conformers found no product of this equation alone that lies more than 0.05 eV below this path's."], "states": {"about": "All of these are r²SCAN+rVV10's, unless a key names another method. An atom's number is its place in the cell, and a bonded neighbour is any atom within about 1.3 times the sum of the covalent radii, which at a saddle can be a mere contact. Energies count from the surface before the step, with any arriving gas far away. An imaginary wavenumber is from DFT's curvature along a direction that the optimiser's model gave, so its size is a lower limit. Stiff vibrations are the harmonic ones above 1300 cm⁻¹, of the atoms around the reacting bonds alone. A slab's gap and edges are those of the whole thin slab at its k-points, surface states and underside included, so they aren't the material's own. Where a molecule has no bound empty level, its LUMO is a state of its box. The dipole is the whole cell's, and is positive where its positive end is on top.", "in_order": [{"state": "the surface before the step", "is": "a minimum", "energy_eV": 0.0, "lengths_Å": {"H117–C121": 3.19, "Al112–C113": 2.9, "C113–H117": 1.09, "Al112–C121": 1.96}, "bonded_neighbours_Å": {"Al112": "O98 1.75, O104 2.01, C121 1.96, C114 1.97", "C113": "H117 1.09, H116 1.09, H115 1.09, C114 1.54", "H117": "C113 1.09", "C121": "H125 1.10, H126 1.10, C120 1.54, Al112 1.96"}, "bader_charges_e": {"Al112": 2.46, "C113": 0.05, "H117": -0.02, "C121": -0.67}, "gap_eV": {"r²SCAN+rVV10": 4.29, "HSE06-D3(BJ)": 5.12}, "band_edges_from_the_vacuum_eV": {"r²SCAN+rVV10": {"highest_filled": -5.91, "lowest_empty": -1.62}, "HSE06-D3(BJ)": {"highest_filled": -6.53, "lowest_empty": -1.41}}, "dipole_e_Å": -0.13}, {"state": "the path's start", "is": "a minimum", "energy_eV": 0.04, "lengths_Å": {"H117–C121": 3.73, "Al112–C113": 2.9, "C113–H117": 1.09, "Al112–C121": 1.96}}, {"state": "the saddle", "is": "a saddle", "energy_eV": 2.96, "lengths_Å": {"H117–C121": 1.36, "Al112–C113": 2.06, "C113–H117": 1.68, "Al112–C121": 2.27}, "angles_deg": {"C113–H117–C121": 169, "Al112–C121–H117": 47, "H117–C113–Al112": 52, "C121–Al112–C113": 89}, "imaginary_wavenumber_per_cm": 1208, "bonded_neighbours_Å": {"Al112": "H117 1.68, O98 1.74, O104 1.96, C114 1.93, C113 2.06, C121 2.27", "C113": "H116 1.09, H115 1.09, C114 1.58, Al112 2.06", "H117": "C121 1.36, Al112 1.68", "C121": "H125 1.09, H126 1.10, H117 1.36, C120 1.53, Al112 2.27"}, "bader_charges_e": {"Al112": 2.52, "C113": -0.49, "H117": 0.09, "C121": -0.39}, "gap_eV": {"r²SCAN+rVV10": 2.55, "HSE06-D3(BJ)": 3.26}, "dipole_e_Å": -0.19}, {"state": "the path's end", "is": "a minimum", "energy_eV": 1.58, "lengths_Å": {"H117–C121": 1.09, "Al112–C113": 1.89, "C113–H117": 3.57, "Al112–C121": 4.48}, "bonded_neighbours_Å": {"Al112": "O98 1.72, O104 1.94, C113 1.89, C114 1.93", "C113": "H116 1.09, H115 1.09, C114 1.62, Al112 1.89", "H117": "C121 1.09", "C121": "H126 1.09, H125 1.09, H117 1.09, C120 1.52"}, "bader_charges_e": {"Al112": 2.46, "C113": -0.72, "H117": -0.01, "C121": 0.06}, "gap_eV": {"r²SCAN+rVV10": 3.3, "HSE06-D3(BJ)": 4.06}, "dipole_e_Å": -0.19}, {"state": "the surface after the step", "is": "a minimum", "lengths_Å": {"Al112–C113": 1.89}, "stiff_vibrations_per_cm": [1410, 1423, 3048, 3072, 3104, 3137, 3770], "bonded_neighbours_Å": {"Al112": "O98 1.71, O104 1.95, C113 1.89, C114 1.93", "C113": "H116 1.09, H115 1.09, C114 1.62, Al112 1.89"}, "bader_charges_e": {"Al112": 2.46, "C113": -0.72}, "gap_eV": {"r²SCAN+rVV10": 3.25, "HSE06-D3(BJ)": 4.01}, "band_edges_from_the_vacuum_eV": {"r²SCAN+rVV10": {"highest_filled": -5.08, "lowest_empty": -1.83}, "HSE06-D3(BJ)": {"highest_filled": -5.66, "lowest_empty": -1.65}}, "dipole_e_Å": -0.26}, {"state": "the leaving gas", "is": "a molecule of C₂H₆", "lengths_Å": {"H117–C121": 1.09}, "bonded_neighbours_Å": {"H117": "C121 1.09", "C121": "H126 1.09, H125 1.09, H117 1.09, C120 1.52"}, "bader_charges_e": {"H117": -0.02, "C121": 0.06}, "homo_lumo_gap_eV": {"r²SCAN+rVV10": 8.36, "HSE06-D3(BJ)": 8.75}}]}, "structures": {"about": "Positions in Å of the reacting groups and the atoms that hold them, with the vacuum along +z. The slab is periodic in its plane, so two bonded atoms may be printed a cell apart. The minima and saddles are r²SCAN+rVV10's.", "the path's start": "O98 1.60 11.34 13.82; O104 4.59 11.40 14.05; Al112 2.85 11.44 15.05; C113 4.09 13.19 17.00; C114 3.02 13.21 15.90; H115 4.22 14.17 17.48; H116 3.83 12.47 17.79; H117 5.06 12.90 16.61; C120 1.80 9.61 17.03; C121 3.02 9.81 16.12; H122 1.87 8.71 17.64; H123 1.67 10.45 17.72; H124 0.88 9.53 16.45; H125 3.13 8.93 15.47; H126 3.93 9.83 16.73", "the saddle": "O98 1.57 11.37 13.79; O104 4.53 11.56 14.11; Al112 2.78 11.71 14.99; C113 3.47 12.25 16.85; C114 2.83 13.39 15.95; H115 4.53 12.40 17.04; H116 2.95 12.13 17.79; H117 3.20 10.70 16.26; C120 1.39 9.17 16.16; C121 2.78 9.55 15.67; H122 1.23 8.09 16.15; H123 1.22 9.51 17.18; H124 0.61 9.61 15.53; H125 2.94 9.26 14.63; H126 3.55 9.00 16.23", "the path's end": "O98 1.63 11.26 13.82; O104 4.55 11.72 14.16; Al112 2.77 11.89 14.93; C113 3.00 11.97 16.80; C114 2.72 13.41 16.13; H115 3.95 11.91 17.35; H116 2.19 11.67 17.46; H117 0.76 9.34 15.94; C120 -1.16 8.47 15.40; C121 0.22 8.39 16.04; H122 -1.69 7.52 15.51; H123 -1.77 9.26 15.86; H124 -1.08 8.69 14.33; H125 0.82 7.61 15.57; H126 0.15 8.16 17.11"}, "run_times": ["search for the lowest product with the learned potential PET-MAD and D3(BJ), 2 runs (126 to 134 atoms): 406 to 508 s each on 16 vCPUs (AMD EPYC).", "first guesses at the step's saddles with the learned potential PET-MAD and D3(BJ), 2 runs (126 to 134 atoms): 334 to 362 s each on 16 vCPUs (Intel Xeon).", "relaxations with a learned potential, and not DFT, 2 runs (118 to 126 atoms): 20 to 62 s each on one shared H100.", "checks of the proposed structures with the learned potential PET-MAD and D3(BJ), 3 runs (126 to 134 atoms): 45 to 187 s each on 8 vCPUs (AMD EPYC, Intel Xeon).", "r²SCAN+rVV10 relaxation in our DFT code, with the learned potential PET-MAD choosing the steps, 11 runs (112 to 126 atoms): 32 to 263 s each on 16 vCPUs (AMD EPYC, Intel Xeon).", "r²SCAN+rVV10 single point in our DFT code, with a search for lower electronic states, 14 runs (112 to 126 atoms): 43 to 204 s each on 16 vCPUs (AMD EPYC, Intel Xeon).", "r²SCAN+rVV10 relaxation of a molecule in our DFT code, with the learned potential PET-MAD choosing the steps, 3 runs (8 to 22 atoms): 28 to 64 s each on 8 vCPUs (AMD EPYC, Intel Xeon).", "r²SCAN+rVV10 single point of a molecule in our DFT code, with a search for lower electronic states, 3 runs (8 to 22 atoms): 15 to 40 s each on 8 vCPUs (AMD EPYC).", "search for the step's paths with the learned potential PET-MAD and D3(BJ) (126 atoms): 1,445 s on 16 vCPUs (Intel Xeon).", "searches for saddles and their ends with a learned potential, and not DFT, 3 runs (126 atoms): 28 to 266 s each on one shared H100.", "turning groups about their bonds, with no energies: 3 s on 4 vCPUs (AMD EPYC).", "r²SCAN+rVV10 search for saddles and their ends in our DFT code, with the learned potential PET-MAD choosing the steps (126 atoms): 5,477 s on 16 vCPUs (AMD EPYC).", "rev-vdW-DF2 single point of a molecule in our DFT code, with a search for lower electronic states (8 atoms): 119 s on 8 vCPUs (Intel Xeon).", "RPBE single point of a molecule in our DFT code, with a search for lower electronic states (8 atoms): 19 s on 8 vCPUs (Intel Xeon).", "HSE06-D3(BJ) single point of a molecule in our DFT code, with a search for lower electronic states (8 atoms): 39 s on 8 vCPUs (Intel Xeon).", "ωB97M-V single point of a molecule in our DFT code, with a search for lower electronic states (8 atoms): 117 s on 8 vCPUs (Intel Xeon).", "rev-vdW-DF2 single point in our DFT code, with a search for lower electronic states (126 atoms): 49 s on 16 vCPUs (AMD EPYC).", "RPBE single point in our DFT code, with a search for lower electronic states (126 atoms): 40 s on 16 vCPUs (Intel Xeon).", "HSE06-D3(BJ) single point in our DFT code, with a search for lower electronic states (126 atoms): 14 s on one H200.", "ωB97M-V single point in our DFT code, with a search for lower electronic states (126 atoms): 25 s on one H200.", "rev-vdW-DF2 single points on 3 structures in our DFT code, with a search for lower electronic states (126 atoms): 173 s on 16 vCPUs (AMD EPYC).", "RPBE single points on 3 structures in our DFT code, with a search for lower electronic states (126 atoms): 286 s on 16 vCPUs (Intel Xeon).", "HSE06-D3(BJ) single points on 3 structures in our DFT code, with a search for lower electronic states (126 atoms): 55 s on one H100.", "ωB97M-V single points on 3 structures in our DFT code, with a search for lower electronic states (126 atoms): 77 s on one H100.", "r²SCAN+rVV10 force constants by finite differences in our DFT code, 4 runs (118 to 126 atoms): 761 to 1,582 s each on 16 vCPUs (AMD EPYC, Intel Xeon).", "r²SCAN+rVV10 force constants by finite differences in our DFT code (8 atoms): 292 s on 8 vCPUs (Intel Xeon)."]}